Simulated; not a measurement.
{"formula": "TiCuZnSn", "space_group": "Pmmm", "property": "relaxed structure and formation energy", "method": {"name": "r²SCAN", "program": "dft", "known_error": "On alloys and other crystals with few anions or none in our tests, it missed measured formation enthalpies by 0.05 eV per atom and volumes by 1.5% on average. Its competing phases and elements may have used any of our builds. Put on one zero, their energies agreed within 0.13 meV per atom in nine of ten, but about one magnetic run in fifty ended in another state."}, "notes": ["A learned potential took the relaxation's first steps, and DFT finished it. No distortion of lower symmetry was looked for, except any that an order of spins or orbitals brings, so the crystal may be unstable against one.", "The values with spin–orbit coupling rest on a further run, with no atom moved. All the others leave it out.", "The hull is built from a list of measured and predicted phases of these elements, in the same method. Most of those were relaxed by a learned potential and then loosely by DFT, which in a few left the potential's cell as it was.", "In our tests the cohesive energies of 22 transition metals missed by 0.4 eV per atom on average, and a compound carries its elements' errors in proportion.", "The states at the Fermi level are averaged over about 0.1 eV.", "Our list of phases has no other structure of this formula, so none was compared.", "r²SCAN puts grey tin, the reference for Sn, about 0.1 eV per atom too far below white tin, the metal (against the real difference in Mehl et al., arXiv:2010.07168). So a metal's formation energy can be about 0.1 eV too high for each Sn atom, as our fit to measured intermetallics also finds, with a wide scatter. That changes its energy above the hull only where elemental Sn is a competing phase."], "values": {"formation_energy_eV_per_atom": -0.195, "energy_above_hull_meV_per_atom": 45, "cohesive_energy_eV_per_atom": 3.52, "band_gap_eV": 0.0, "states_at_fermi_level_per_eV_per_atom": 0.4, "unenhanced_sommerfeld_coefficient_mJ_per_K2_per_mol_of_atoms": 0.94, "density_g_per_cm3": 7.72, "volume_Å3_per_atom": 15.89, "magnetic_order": "none", "formation_energy_with_spin_orbit_eV_per_atom": -0.194, "band_gap_with_spin_orbit_eV": 0.0, "states_at_fermi_level_with_spin_orbit_per_eV_per_atom": 0.4, "dimensions_of_bonding": 3, "is_polar": false, "nearest_neighbours_Å": {"Cu–Zn": 2.8, "Ti–Sn": 2.8}, "neighbours": {"Ti": "4 Sn at 2.80 Å, 4 Zn at 2.82 Å and 4 Cu at 2.85 Å [cuboctahedron]", "Cu": "4 Zn at 2.80 Å, 4 Sn at 2.82 Å and 4 Ti at 2.85 Å [cuboctahedron]", "Zn": "4 Cu at 2.80 Å, 4 Ti at 2.82 Å and 4 Sn at 2.85 Å [cuboctahedron]", "Sn": "4 Ti at 2.80 Å, 4 Cu at 2.82 Å and 4 Zn at 2.85 Å [cuboctahedron]"}, "shortest_distances_of_other_pairs_Å": {"Ti–Ti": 3.91, "Cu–Cu": 3.91, "Zn–Zn": 3.91, "Sn–Sn": 3.91}, "lowest_mixture_of_other_formulas": [{"formula": "Cu5Zn8", "space_group": "I-43m", "share_of_atoms": 0.285, "formation_energy_eV_per_atom": -0.126, "structure_is_from": "the Materials Project"}, {"formula": "Ti2Sn3", "space_group": "Cmce", "share_of_atoms": 0.278, "formation_energy_eV_per_atom": -0.303, "structure_is_from": "the Materials Project"}, {"formula": "Ti5ZnSn3", "space_group": "P6_3/mcm", "share_of_atoms": 0.25, "formation_energy_eV_per_atom": -0.424, "structure_is_by_analogy": true}, {"formula": "Cu3Zn", "space_group": "Pm-3m", "share_of_atoms": 0.187, "formation_energy_eV_per_atom": -0.076, "structure_is_by_analogy": true}], "energy_above_that_mixture_meV_per_atom": 45}, "structure": {"cell": {"a": 3.905, "b": 4.011, "c": 4.057}, "sites": [["Ti", "1a", 0, 0, 0], ["Cu", "1g", 0, 0.5, 0.5], ["Zn", "1d", 0.5, 0, 0.5], ["Sn", "1f", 0.5, 0.5, 0]], "relaxed_in": "r²SCAN", "before_relaxation": {"source": "a calculated one from the Alexandria database", "space_group": "Pmmm", "cell": {"a": 3.94, "b": 4.046, "c": 4.102}, "sites": [["Ti", "1a", 0, 0, 0], ["Cu", "1g", 0, 0.5, 0.5], ["Zn", "1d", 0.5, 0, 0.5], ["Sn", "1f", 0.5, 0.5, 0]]}}, "notes_on_the_results": {"notes": ["The formation energy is relative to ω-Ti (lower in r²SCAN than its usual form), fcc Cu, hcp Zn and grey Sn.", "No lower state came from starting with parallel or opposed spins."]}, "run_times": {"relaxation_and_ground_state": ["The learned potential PET-MAD, first guess at the structure, which DFT may not use (4 atoms): 10 s on 4 vCPUs (AMD EPYC).", "r²SCAN single point, 11 runs: from 10 s (4 atoms, 490 k-points, light settings) to 27 s (8 atoms, 250 k-points, spin-polarised, light settings) on 4 vCPUs (Intel Xeon), summing to 3.3 min.", "r²SCAN relaxation (4 atoms, 588 k-points, 5 steps): 27 s on 4 vCPUs (Intel Xeon).", "r²SCAN relaxation (4 atoms, 3,380 k-points, 4 steps): 14 s on 16 vCPUs (AMD EPYC).", "r²SCAN single point with band energies (4 atoms, 686 k-points, bands at 530 k-points): 16 s on 4 vCPUs (Intel Xeon).", "r²SCAN single point with density of states (4 atoms, 2,304 k-points): 27 s on 4 vCPUs (Intel Xeon).", "r²SCAN+SOC single point with density of states (4 atoms, 2,304 k-points): 24 s on 16 vCPUs (AMD EPYC).", "Together these used 29 vCPU-minutes."]}}